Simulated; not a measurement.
{"formula": "Hf3RuGa3", "space_group": "Cmcm", "property": "orbital make-up of the electronic states", "method": {"name": "r²SCAN, with Löwdin's projections of the states", "program": "our DFT code", "known_error": "In our tests on 61 crystals, our DFT code and VASP agreed within 0.05 eV on a centre and 1 point on a share nine times in ten, but another choice of orbitals often changes a share by 10 to 60% of itself, and typically moves a centre by 0.1 eV, or by 0.3 for an early metal's d and 0.7 for a metal's p."}, "notes": ["Our DFT code projects the states on free atoms' orbitals, made orthogonal by Löwdin's method, and our own script averages over energy, so counts and shares are approximate.", "A shell's centre is the mean energy of the middle 80% of its filled states, over all its element's atoms, and its marks are the means around their 10% and 90% points. Its count includes its share of the bonds, so a formally empty shell has one too.", "Energies are from the Fermi level, and states are counted down to −12 eV, or −17 for Hf 5d, Ga 4s and Ga 4p. A shell may have gaps between its marks, so its centre is a mean and needn't be a level. Weight in a distant band can pull a mark far out, and the centre too.", "Densities of states are of both spins, and are converged to about 5%, except beside narrow peaks and in dips. Those at the Fermi level are averaged over about 0.1 eV, so beside a steep edge they take in its tail.", "The rest of the states lies in shells that aren't named, such as most elements' outer s, or in no orbital, as between the atoms. Most metals' empty p shells aren't projected on, so their neighbours' counts and shares take in part of that weight.", "These states are calculated without spin–orbit coupling, which would split Hf 5d."], "values": {"filled_shells": {"Hf 5d": {"electrons_per_atom": 3.0, "centre_eV": -2.12, "lower_mark_eV": -6.0, "upper_mark_eV": -0.3}, "Ru 4d": {"electrons_per_atom": 7.3, "centre_eV": -2.61, "lower_mark_eV": -4.4, "upper_mark_eV": -0.9}, "Ga 4s": {"electrons_per_atom": 1.0, "centre_eV": -7.32, "lower_mark_eV": -9.6, "upper_mark_eV": -3.5}, "Ga 4p": {"electrons_per_atom": 2.4, "centre_eV": -3.17, "lower_mark_eV": -7.0, "upper_mark_eV": -1.0}}, "states_at_the_fermi_level_per_eV_per_atom": 0.48, "mean_states_per_eV_per_atom_in_ranges_from_the_fermi_level": {"−1.5 to 0 eV": 0.65, "−0.3 to 0 eV": 0.66, "0 to 0.3 eV": 0.51, "0 to 1.5 eV": 0.5}, "shares_at_the_fermi_level_percent": {"Hf 5d": 60, "Ru 4d": 18, "Ga 4p": 15, "Ga 4s": 1, "the rest": 6}, "states_at_the_fermi_level_per_eV_per_atom_of_its_element": {"Hf 5d": 0.68, "Ru 4d": 0.6, "Ga 4s": 0.016, "Ga 4p": 0.17}}, "structure": {"cell": {"a": 3.58, "b": 10.187, "c": 13.472}, "sites": [["Hf", "4c", 0, 0.0117, 0.25], ["Hf", "8f", 0, 0.3191, 0.0937], ["Ru", "4a", 0, 0, 0], ["Ga", "4c", 0, 0.7462, 0.25], ["Ga", "8f", 0, 0.4014, 0.6054]], "relaxed_in": "r²SCAN", "starting_structure": "a calculated one from the Alexandria database"}, "ground_state": {"method": "r²SCAN", "program": "our DFT code", "energy_above_hull_meV_per_atom": 74, "magnetic_order": "none"}, "notes_on_the_results": {"notes": ["Within 1.5 eV of the Fermi level the density of states, per eV and atom and averaged over about 0.1 eV, is highest (0.83) at the lower end of that range. Within 1.5 eV of the Fermi level it is lowest (0.44) at +0.70 eV."]}, "run_times": {"this_property": ["Our DFT code, r²SCAN single point with density of states (14 atoms, 363 k-points, 1,805-point k-mesh for the density of states): 2.6 min on 16 vCPUs (Intel Xeon)."]}}